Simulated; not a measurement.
{"formula": "YNi4Zn", "space_group": "F-43m", "property": "electric field gradients and quadrupole couplings", "method": {"name": "r²SCAN", "program": "our DFT code", "known_error": "In our tests on 74 crystals, 83 quadrupole couplings of various elements lay typically 10% from the measured ones, and within 25% four times in five, though small ones can be far off."}, "notes": ["The gradients are for atoms at rest. Vzz is the tensor's principal value of largest size. A coupling is the size of eQVzz/h, for the isotope's tabulated quadrupole moment Q (Stone, IAEA, INDC(NDS)-0833, 2021).", "The gradient at Ni is less sure than the known error says. In our repeats of gradients over 0.3 × 10²¹ V/m² that passed our other checks, our DFT code's and VASP's sizes differed by over a quarter at 17 of 48 sites of Ni and 12 of 44 of Ir, against 4% of all others."], "values": {"sites": {"Y": {"Vzz_1e21_V_per_m2": 0.0}, "Ni": {"Vzz_1e21_V_per_m2": -1.99, "asymmetry": 0.0, "Vzz_axis": "along ⟨111⟩", "isotope": "61Ni", "quadrupole_coupling_size_MHz": 7.8, "highest_NQR_line_MHz": 3.9}, "Zn": {"Vzz_1e21_V_per_m2": 0.0}}}, "structure": {"cell": {"a": 6.848}, "sites": [["Y", "4a", 0, 0, 0], ["Ni", "16e", 0.6234, 0.6234, 0.6234], ["Zn", "4c", 0.25, 0.25, 0.25]], "relaxed_in": "r²SCAN", "starting_structure": "a calculated one from the Alexandria database"}, "ground_state": {"method": "r²SCAN", "program": "our DFT code", "energy_above_hull_meV_per_atom": 16, "magnetic_order": "none"}, "notes_on_the_results": {"notes": ["Among the atoms of Ni, Vzz lies along 4 different directions.", "By Löwdin's projections, Ni's d orbitals hold 8.90 electrons, and dxy + dx²−y² − (dxz + dyz)/2 − dz² is +0.14, with z along the axis of Vzz. These counts move charge from anions to cations, so they compare only between sites with like neighbours, and to about 0.03 electron. A positive imbalance makes Vzz more positive, but uneven p orbitals, which aren't counted, often outweigh it.", "The remaining notes are on the crystal's structure and ground state.", "The crystal lies 16 meV per atom above another structure of this formula, one built by analogy with a form of TbNi₄Al, in space group Cmmm."]}, "run_times": {"this_property": ["Our DFT code, r²SCAN single point with electric field gradients, 2 runs (6 atoms): 15 s (13×13×13 k-mesh) and 28 s (17×17×17 k-mesh) on 4 vCPUs (AMD EPYC).", "Our DFT code, r²SCAN single point (6 atoms, 10×10×10 k-mesh): 12 s on 4 vCPUs (AMD EPYC).", "Together these used 3.7 vCPU-minutes."]}}